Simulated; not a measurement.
{"formula": "C9H6N12S4Zn4", "space_group": "R3m", "property": "Pockels effect", "method": {"name": "r²SCAN perturbation theory for χ⁽²⁾, the Raman tensors and the Born charges, and r²SCAN+rVV10 finite displacements for the vibrations at Γ, in a clamped cell at 0 K and at low optical frequency", "program": "The DFT code, with our own scripts for combining those by Veithen, Gonze and Ghosez's formula", "known_error": "The error of these figures isn't known, since our tests against measurement counted no such run."}, "notes": ["The remaining notes are on the crystal's structure and ground state.", "The gap in r²SCAN+rVV10 is typically 20 to 30% too narrow, by our tests."], "values": {"largest_r_pm_per_V": null, "largest_n3r_pm_per_V": null, "largest_n3r_over_the_permittivity_along_the_field_pm_per_V": null}, "structure": {"cell": {"a": 13.964, "c": 8.089}, "sites": [["Zn", "3a", 0, 0, 0], ["Zn", "9b", 0.0812, 0.9188, 0.4363], ["C", "9b", 0.1228, 0.8772, 0.8883], ["C", "18c", 0.1113, 0.3744, 0.2948], ["N", "9b", 0.0763, 0.9237, 0.9304], ["N", "9b", 0.1561, 0.8439, 0.3381], ["N", "18c", 0.1856, 0.4692, 0.2292], ["H", "18c", 0.0257, 0.3508, 0.3121], ["S", "3a", 0, 0, 0.2904], ["S", "9b", 0.1862, 0.8138, 0.8251]], "relaxed_in": "r²SCAN+rVV10", "starting_structure": "a measured one from the Crystallography Open Database"}, "ground_state": {"method": "r²SCAN+rVV10", "program": "dft", "energy_above_hull_meV_per_atom": 216, "magnetic_order": "none"}, "notes_on_the_results": {"notes": ["This run failed a check, so its figures are only in these notes, as calculated, and aren't given as values. A polar vibration, at 16 cm⁻¹, is too near zero to tell whether the crystal would distort, since for such a vibration a real frequency under 28 cm⁻¹ can't be told from an imaginary one. That vibration's kinetic energy is 32% Zn, 29% N, 26% S and 12% C. The polar vibrations' springs are so weak, above all that of the one at 16 cm⁻¹, that an error of 0.06 eV/Å² in the force constants could change the result by more than a quarter.", "The electrons' response keeps r²SCAN's own gap, which is about 4.0 eV on its k-mesh, though a mesh can miss the band edges. The cell is clamped, as above its acoustic resonances, so the part that a piezoelectric strain adds is left out.", "r in pm/V, with its electrons' and its ions' parts in brackets, and x along a and z along c: r₂₂ = +5.97 (−0.51, +6.48), r₃₃ = −3.19 (−1.02, −2.17), r₁₃ = +1.32 (+0.23, +1.09), r₅₁ = −1.29 (+0.29, −1.57), and symmetry gives the rest.", "The largest coefficient for any polarisation of the light and direction of the field is 6.34 pm/V, for light polarised at θ = 80° from z and φ = 30° from x, and a field at θ = 79° from z and φ = −150° from x. The clamped permittivity along that field is 7.02.", "Of that coefficient, taken as positive, the electrons give −0.55 pm/V and the ions +6.89. The ions' largest part comes from the vibration at 16 cm⁻¹ (+7.25 pm/V, with its kinetic energy 32% on Zn, 29% on N, 26% on S and 12% on C). With the force constants stiffer by an assumed error of 0.06 eV/Å², the largest r would be about 0.82 pm/V. With them as much softer, it could change far more.", "The electrons' refractive index n at low frequency is 1.851 for light polarised across c and 1.651 along it. A field E changes the refractive index n by −n³rE/2.", "The product n³r reaches 39.9 pm/V, for about the same light and field as r.", "The ratio of n³r to the clamped permittivity along the field reaches 5.85 pm/V, for light polarised at θ = 84° from z and φ = 30° from x, and a field at θ = 59° from z and φ = −150° from x. There n is 1.848, the clamped permittivity is 6.41, and r is 5.94 pm/V, of which the electrons give −0.37 pm/V and the ions +6.31. The ions' largest part comes from the vibration at 16 cm⁻¹ (+6.15 pm/V, with its kinetic energy 32% on Zn, 29% on N, 26% on S and 12% on C). With the force constants stiffer by an assumed error of 0.06 eV/Å², the r in the largest n³r over the permittivity would be about 1.20 pm/V. With them as much softer, it could change far more.", "The CN groups and groups that contain hydrogen are held in one orientation here. In a real crystal such groups often turn or are disordered, which can average their share of the effect away."]}, "run_times": {"this_property": ["r²SCAN DFPT Raman tensors and χ⁽²⁾ with their ground state (35 atoms, 2×2×2 k-mesh, 4×4×4 k-mesh for the density and further k-points of its own for the field's response): 2.3 min on 16 vCPUs (Intel Xeon).", "r²SCAN+rVV10 finite-difference Γ-point phonons with their ground state (35 atoms, 3×3×3 k-mesh): 3.8 min on 16 vCPUs (AMD EPYC).", "r²SCAN DFPT permittivity and Born charges with their ground state (35 atoms, 3×3×3 k-mesh, further k-points of its own for the field's response): 29 s on 16 vCPUs (AMD EPYC).", "Together these used 1.8 vCPU-hours."]}}